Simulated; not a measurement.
{"formula": "Pb2O(SeO4)", "space_group": "C2/m", "property": "phonon spectrum", "method": {"name": "harmonic phonons by finite displacements in r²SCAN", "program": "The DFT code for the forces and phonopy 4.13 for the interpolation, with our own scripts for the force constants and sums", "known_error": "In our tests of r²SCAN on insulators without moments, the highest optical frequency at Γ, without any longitudinal shift, was typically 1.3% from the measured one (91 crystals) and the entropy at 298 K 1.2% (62), with nine in ten within about 6 and 4%, but one soft polar mode was 30% too low."}, "notes": ["The force constants are from frozen waves at 6 distinct wavevectors, on a superlattice that is at least 11 Å across.", "The LO–TO splitting is from Born charges and ε∞ found by perturbation theory with r²SCAN.", "The optical frequencies at Γ are without the shift of the longitudinal modes.", "The sums over the modes are given whether or not the crystal survives to each temperature, and leave out anharmonicity and thermal expansion.", "An instability between the calculated wavevectors could be missed, as could a weak one to a uniform strain.", "The Debye temperature is that of a Debye spectrum with the same mean frequency, and can lie far from the usual one, which rests on the sound waves.", "The dispersion's lines are in the reciprocal axes of the conventional cell, and run from Γ up to the wave that doubles the primitive cell. A point with * is interpolated, which is least sure for the lowest branches, and can make a real mode imaginary. At ζ = 0 the longitudinal modes have their shift for that direction.", "Wavevectors q are in the reciprocal axes of the conventional cell.", "The vibrations are calculated without spin–orbit coupling, which can shift them with such heavy atoms.", "The remaining notes are on the crystal's structure and ground state.", "The gap in r²SCAN is typically 20 to 30% too narrow, by our tests."], "structure": {"cell": {"a": 14.093, "b": 5.75, "c": 7.21, "beta": 114.62}, "sites": [["Pb", "4i", 0.0186, 0, 0.2633], ["Pb", "4i", 0.3579, 0, 0.8894], ["Se", "4i", 0.3325, 0, 0.3405], ["O", "4g", 0, 0.2465, 0], ["O", "4i", 0.2091, 0, 0.3058], ["O", "4i", 0.4092, 0, 0.5871], ["O", "8j", 0.1458, 0.2686, 0.7718]], "relaxed_in": "r²SCAN", "starting_structure": "a calculated one from the Open Quantum Materials Database"}, "values": {"has_imaginary_modes": false, "highest_frequency_cm-1": 892, "optical_frequencies_at_gamma_cm-1": [41, 43, 49, 57, 64, 66, 71, 76, 76, 80, 80, 84, 97, 98, 101, 110, 113, 122, 123, 128, 148, 279, 303, 307, 310, 319, 328, 342, 368, 377, 385, 386, 387, 397, 410, 414, 483, 824, 825, 827, 829, 829, 830, 837, 844], "highest_longitudinal_frequency_at_gamma_cm-1": 891, "frequencies_at_zone_boundary_cm-1": {"q = (0, 0, 1/2)": [16, 29, 38, 45, 50, 52, 61, 64, 68, 76, 76, 84, 85, 91, 96, 100, 100, 104, 105, 118, 127, 146, 149, 162, 282, 299, 305, 308, 312, 316, 351, 364, 380, 381, 383, 390, 398, 433, 472, 473, 823, 826, 826, 828, 832, 834, 841, 892], "q = (1, 0, 1/2)": [17, 37, 45, 46, 49, 59, 61, 62, 72, 73, 73, 78, 87, 90, 96, 100, 104, 112, 116, 130, 131, 144, 158, 160, 287, 294, 307, 310, 318, 321, 343, 364, 377, 386, 387, 391, 412, 422, 450, 473, 825, 828, 828, 829, 829, 848, 853, 882], "q = (1, 0, 0)": [19, 25, 37, 52, 56, 56, 56, 62, 65, 65, 67, 77, 78, 80, 84, 100, 109, 112, 114, 119, 122, 128, 144, 151, 285, 290, 308, 327, 328, 341, 344, 362, 374, 374, 383, 385, 398, 422, 447, 484, 824, 825, 826, 829, 829, 835, 853, 886], "q = (1/2, 1/2, 0)": [21, 34, 46, 49, 49, 60, 61, 61, 70, 73, 77, 80, 88, 92, 98, 100, 104, 105, 108, 122, 126, 128, 132, 143, 302, 306, 315, 324, 332, 347, 363, 366, 377, 381, 390, 394, 412, 415, 440, 453, 822, 825, 830, 830, 832, 835, 848, 861], "q = (1/2, 1/2, 1/2)": [36, 39, 51, 57, 58, 59, 63, 63, 69, 71, 72, 83, 88, 99, 103, 107, 109, 112, 117, 128, 132, 138, 156, 159, 295, 302, 311, 312, 323, 338, 363, 372, 378, 380, 392, 409, 418, 421, 429, 441, 825, 826, 828, 833, 840, 841, 849, 860]}, "dispersion_cm-1": {"(ζ, 0, 0)": {"ζ = 0": [0, 0, 0, 41, 43, 49, 57, 64, 67, 72, 76, 77, 80, 84, 84, 97, 101, 110, 113, 122, 122, 128, 137, 148, 279, 303, 310, 319, 322, 328, 342, 370, 377, 385, 386, 396, 405, 414, 442, 483, 824, 825, 827, 829, 830, 837, 840, 886], "ζ = 1/2*": [13, 16, 38, 42, 47, 54, 57, 65, 65, 68, 72, 73, 78, 81, 84, 101, 108, 109, 113, 120, 122, 129, 140, 149, 279, 302, 308, 323, 326, 330, 343, 370, 375, 380, 386, 389, 397, 421, 445, 484, 824, 825, 827, 829, 829, 835, 847, 886], "ζ = 1": [19, 25, 37, 52, 56, 56, 56, 62, 65, 65, 67, 77, 78, 80, 84, 100, 109, 112, 114, 119, 122, 128, 144, 151, 285, 290, 308, 327, 328, 341, 344, 362, 374, 374, 383, 385, 398, 422, 447, 484, 824, 825, 826, 829, 829, 835, 853, 886]}, "(0, ζ, 0)": {"ζ = 0": [0, 0, 0, 41, 49, 57, 64, 66, 71, 74, 76, 80, 80, 84, 95, 97, 98, 104, 110, 113, 123, 125, 128, 148, 279, 307, 309, 319, 328, 342, 362, 368, 385, 386, 387, 397, 410, 414, 429, 483, 824, 827, 829, 829, 830, 837, 844, 861], "ζ = 1/2*": [20, 33, 46, 48, 50, 60, 64, 65, 68, 69, 79, 80, 82, 91, 100, 100, 101, 107, 112, 120, 127, 128, 131, 143, 296, 314, 317, 322, 328, 348, 360, 374, 377, 380, 387, 393, 412, 420, 431, 457, 822, 825, 829, 832, 832, 838, 845, 861], "ζ = 1": [19, 25, 37, 52, 56, 56, 56, 62, 65, 65, 67, 77, 78, 80, 84, 100, 109, 112, 114, 119, 122, 128, 144, 151, 285, 290, 308, 327, 328, 341, 344, 362, 374, 374, 383, 385, 398, 422, 447, 484, 824, 825, 826, 829, 829, 835, 853, 886]}, "(0, 0, ζ)": {"ζ = 0": [0, 0, 0, 41, 43, 49, 57, 64, 67, 72, 76, 77, 80, 84, 94, 97, 101, 108, 110, 113, 122, 128, 144, 148, 279, 303, 307, 310, 319, 328, 342, 374, 377, 385, 386, 392, 405, 414, 471, 483, 824, 825, 828, 829, 830, 831, 837, 891], "ζ = 1/4*": [11, 18, 35, 40, 45, 50, 60, 64, 66, 72, 73, 80, 89, 91, 93, 97, 102, 106, 108, 113, 125, 136, 148, 155, 280, 304, 306, 306, 316, 321, 346, 371, 379, 383, 384, 388, 399, 427, 471, 479, 824, 825, 825, 829, 831, 834, 838, 892], "ζ = 1/2": [16, 29, 38, 45, 50, 52, 61, 64, 68, 76, 76, 84, 85, 91, 96, 100, 100, 104, 105, 118, 127, 146, 149, 162, 282, 299, 305, 308, 312, 316, 351, 364, 380, 381, 383, 390, 398, 433, 472, 473, 823, 826, 826, 828, 832, 834, 841, 892]}}, "density_of_states": {"bin_width_cm-1": 50, "percent_of_modes": [8, 24, 16, 1, 0, 2, 11, 12, 6, 2, 0, 0, 0, 0, 0, 0, 14, 3]}, "mean_frequency_cm-1": 305, "mean_frequency_by_element_cm-1": {"Pb": 79, "Se": 323, "O": 392}, "debye_temperature_of_the_mean_frequency_K": 585, "widest_gap_cm-1": 338, "branch_groups": [{"branches": 24, "range_cm-1": [0, 164], "kinetic_energy_percent": {"Pb": 49, "O": 37, "Se": 13}}, {"branches": 16, "range_cm-1": [278, 484], "kinetic_energy_percent": {"O": 90}}, {"branches": 8, "range_cm-1": [822, 892], "kinetic_energy_percent": {"O": 84, "Se": 16}}], "zero_point_energy_meV_per_atom": 56.7, "vibrational_free_energy_meV_per_atom": {"50 K": 56, "100 K": 51, "200 K": 33, "298 K": 6, "600 K": -113, "1000 K": -327}, "vibrational_entropy_J_per_K_mol_atoms": {"50 K": 5.4, "100 K": 12.3, "200 K": 22.4, "298 K": 29.8, "600 K": 45.1, "1000 K": 57.2}, "isochoric_heat_capacity_J_per_K_mol_atoms": {"50 K": 7.8, "100 K": 12.1, "200 K": 17.2, "298 K": 19.9, "600 K": 23.2, "1000 K": 24.3}, "isochoric_specific_heat_at_298_K_J_per_g_K": 0.278, "mean_on_site_force_constant_N_per_m": {"Pb": 109, "Se": 900, "O": 212}, "rms_displacement_along_one_axis_at_298_K_Å": {"Pb": 0.123, "Se": 0.113, "O": 0.162}, "rms_displacement_along_one_axis_at_0_K_Å": {"Pb": 0.037, "Se": 0.042, "O": 0.073}, "rms_displacement_by_axis_at_298_K_Å": {"Pb": {"a": 0.114, "b": 0.136, "c": 0.118}, "Se": {"a": 0.094, "b": 0.126, "c": 0.114}, "O": {"a": 0.142, "b": 0.177, "c": 0.166}}}, "ground_state": {"method": "r²SCAN", "program": "dft", "energy_above_hull_meV_per_atom": 0, "magnetic_order": "none"}, "notes_on_the_results": {"notes": ["The zone's boundary is listed only where a wave doubles the cell. The softest mode there has 94% of its kinetic energy on Pb, and moves the atoms mostly along b. Pb moves furthest."]}, "run_times": {"this_property": ["r²SCAN single point, 31 runs (16 atoms, 64 k-points): 24 to 36 s each on 4 vCPUs (AMD EPYC), summing to 15 min.", "r²SCAN single point, 94 runs (32 atoms, 32 k-points): 13 to 24 s each on 16 vCPUs (AMD EPYC), summing to 30 min.", "r²SCAN DFPT permittivity and Born charges with their ground state (16 atoms, 48 k-points, further k-points of its own for the field's response): 19 s on 16 vCPUs (AMD EPYC).", "phonopy, phonon spectrum and thermal properties from given force constants (16 atoms): 9 s on 4 vCPUs (AMD EPYC).", "phonopy, phonon density of states from given force constants (16 atoms): 4 s on 4 vCPUs (AMD EPYC).", "phonopy, phonon dispersion from given force constants (16 atoms): 2 s on 4 vCPUs (AMD EPYC).", "Together these used 9.2 vCPU-hours."]}}